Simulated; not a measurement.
{"formula": "Ta2MnFe5B2", "space_group": "P4/mbm", "property": "magnetic ground state among collinear orders", "method": {"name": "r²SCAN", "program": "dft", "known_error": "On metals of V to Ni other than oxides and halides in our tests, it told rightly whether a magnet has a net moment or is an antiferromagnet in 82 of 96, made strong magnets' net moments 14% too large on average, and gave moments to 13 of 22 that have no magnetic order. Its competing phases and elements may have used any of our builds. Put on one zero, their energies agreed within 0.13 meV per atom in nine of ten, but about one magnetic run in fifty ended in another state."}, "notes": ["The moments are spins alone, and a site's is that within a sphere whose radius is about 0.4 of its atom's shortest bond.", "A label such as Fe1 counts that element's sites, in the structure's order.", "The values with spin–orbit coupling rest on a further run, with no atom moved and the spins started along c. All the others leave it out.", "r²SCAN puts the magnetic metals Cr, Fe and Co too low in energy beside many of their compounds, so one that has been made can seem unstable, most of all where that element is among its competing phases.", "Plain r²SCAN's moments in the antiferromagnetic metals that we tested were about right where the measured ones are large, but 1 to 2 μB too high where those are about 2 μB or less. Plain r²SCAN also gives moments, small or large, to many metals that have no magnetic order."], "caution": "Some of these results are doubtful; see the notes after them.", "structure": {"cell": {"a": 8.501, "c": 3.023}, "sites": [["Ta", "4g", 0.1765, 0.6765, 0], ["Mn", "2a", 0, 0, 0], ["Fe", "2c", 0, 0.5, 0.5], ["Fe", "8j", 0.0669, 0.2179, 0.5], ["B", "4g", 0.3793, 0.8793, 0]], "relaxed_in": "r²SCAN", "starting_structure": "a calculated one from the Alexandria database"}, "values": {"magnetic_order": "antiferromagnetic", "kind_of_order_is_decided_in_this_method": true, "net_moment_μB_per_formula_unit": 0.0, "site_moments_μB": {"Mn": [2.73, -2.73], "Fe1": [0.86, -0.86], "Fe2": [1.38, -1.38]}, "with_spin_orbit": {"sizes_of_spin_moments_μB": {"Mn": 2.73, "Fe": {"from": 0.83, "to": 1.39}}}, "without_it_on_the_same_k_points": {"sizes_of_spin_moments_μB": {"Mn": 2.73, "Fe": {"from": 0.83, "to": 1.4}}}, "list_of_orders": [{"order": "the ground state's order (spins opposed in none of the Fe2–Mn pairs at 2.46 Å, half of the Fe1–Fe2 pairs at 2.46 Å, all of the Fe1–Fe1 pairs at 6.01 Å and none at 6.05 Å)", "energy_meV_per_magnetic_atom": -51}, {"order": "spins opposed in none of the Fe2–Mn pairs at 2.46 Å, half of the Fe1–Fe2 pairs at 2.46 Å, none of the Fe1–Fe1 pairs at 6.01 Å and none at 6.05 Å", "energy_meV_per_magnetic_atom": -50}, {"order": "spins opposed in none of the Fe2–Mn pairs at 2.46 Å, all of the Fe1–Fe2 pairs at 2.46 Å, none of the Fe1–Fe1 pairs at 6.01 Å and none at 6.05 Å", "energy_meV_per_magnetic_atom": -22}, {"order": "spins opposed in all of the Fe2–Mn pairs at 2.46 Å, half of the Fe1–Fe2 pairs at 2.46 Å, all of the Fe1–Fe1 pairs at 6.01 Å and none at 6.05 Å", "energy_meV_per_magnetic_atom": -13.1}, {"order": "parallel spins", "energy_meV_per_magnetic_atom": 0}]}, "ground_state": {"method": "r²SCAN", "program": "dft", "energy_above_hull_meV_per_atom": 149}, "notes_on_the_results": {"notes": ["By their coarse meshes of k-points, the list's energies can be several meV off.", "Spins are opposed in half of the Fe1–Fe2 pairs at 2.46 Å and in all of the Fe2–Fe2 pairs at 2.59 Å.", "This is the lowest state found from 75 collinear starts. The list's distances and energies, per Mn or Fe atom, are from rougher runs with fewer k-points, on one structure close to the final one. With the two compared states relaxed and with the full k-points, this state lies 48 meV per Mn or Fe atom below parallel spins. The list leaves out further states, from +7.3 up."]}}